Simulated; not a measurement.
{"formula": "ThRhGeH", "space_group": "P4/nmm", "property": "band gap", "method": {"name": "HSE06, without phonons or spin–orbit coupling, but for the values that name the coupling", "program": "dft", "known_error": "In our tests HSE06 closed several narrow gaps, of up to 0.3 eV, and an optical one of 0.75 eV. A zero can also be false where the real crystal has a lower symmetry."}, "values": {"band_gap_eV": 0.0, "band_gap_with_spin_orbit_eV": 0.0}, "structure": {"origin_choice": 2, "cell": {"a": 4.164, "c": 7.423}, "sites": [["Th", "2c", 0.25, 0.25, 0.3263], ["Rh", "2a", 0.75, 0.25, 0], ["Ge", "2c", 0.25, 0.25, 0.8104], ["H", "2b", 0.75, 0.25, 0.5]], "relaxed_in": "r²SCAN", "starting_structure": "a calculated one from the Alexandria database"}, "ground_state": {"method": "r²SCAN", "program": "dft", "energy_above_hull_meV_per_atom": 0, "band_gap_eV": 0.0, "band_gap_with_spin_orbit_eV": 0.0, "magnetic_order": "none"}, "notes_on_the_results": {"notes": ["When HSE06 is made self-consistent with spin–orbit coupling, there is still no gap."]}, "run_times": {"this_property": ["HSE06 single point with band energies (8 atoms, 128 k-points, bands at 3 k-points): 22 s on 16 vCPUs (Intel Xeon).", "HSE06 single point (8 atoms, 128 k-points): 18 s on 16 vCPUs (Intel Xeon).", "r²SCAN+SOC single point with band energies (8 atoms, 192 k-points, with a search for the band edges over many further k-points): 11 s on 16 vCPUs (Intel Xeon).", "HSE06+SOC single point with band energies (8 atoms, 128 k-points, bands at 2 k-points): 2.6 min on 16 vCPUs (Intel Xeon).", "Together these used 55 vCPU-minutes."]}}